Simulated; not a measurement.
{"kind": "the pinning of a ferroelectric domain wall by a point defect", "material": "Hf₀.₅Zr₀.₅O₂ (ordered, in planes that alternate along c)", "phase": "the polar orthorhombic phase (Pca2₁), with its long axis a, its polar and spacer layers of oxygen stacked along b, and its polar axis c. Its non-polar parent is taken as the cubic fluorite", "condition": "a bulk crystal strained across its polar axis, by −2% in both directions, with c relaxed, as in a film", "wall": "180° wall on (010), with the tetragonal pattern kept and the polar layers in register", "domains": "B is A under the operation (−a,b,−c) about a cation's site of the cubic fluorite. The tetragonal pattern is the oxygen columns' alternating shift along a.", "route": "As the wall moves, each oxygen stays within its own tetrahedron of cations.", "defect": "N in place of O, with a charge of −1", "site": "at (0.25, 0.75, 0.25) of the non-polar parent's cell. The oxygen's site has 3 cation neighbours in A and 3 in B", "method": "Plane-wave PAW DFT at 0 K, with no applied field and no zero-point energy, in our DFT code, whose builds are named with the runs below. The main method is r²SCAN+rVV10, on whose forces the structures were relaxed. The periodic cell has 264 sites and two walls, and is 54 Å long. Its vectors are held at the clean cell's, midway through a step. The defect repeats every 7.3 Å along the wall, one to 53 Å², and every energy is for that area. A uniform background balances its charge, with no correction. Its images make a charged sheet, whose field can attract a wall that is more polarisable than a domain. One wall was put at 4 places, 4.9 Å apart. At each, the defect began on its own site, wherever the switching had carried that, and its diffusion wasn't searched. Deep in a domain the defect lies 14.8 Å or more from either wall. Each time DFT relaxed it, the learned potential PET-MAD then relaxed 11 shaken copies, and DFT tried the lowest other forms that it found, and those from the wall's other places, if any. PET-MAD also relaxed up to 12 starts each time with one nearby oxygen moved by about 1 Å. DFT tried up to three low forms from those, and any like forms from the other places, short of a hop, which lowered none of the structures. Switching carries the defect along, and a wall that leaves it behind wasn't calculated. A wall's stated distance leaves out any slide or lean of under a fifth of a step. At its lowest place, the host's moves and any empty site count from a clean cell whose wall lies only about there, which can shift them by 0.1 Å or more. A climbing elastic band joins each place to the next. It began on the clean wall's path, and on another too where PET-MAD found a lower one from other orders of the moving rows. The values in r²SCAN, PBEsol, LDA and HSE06 are single points on the main method's structures, stretched to each one's own lattice, which tend to agree better than separate relaxations would. At this wall the LDA can favour the form halfway through a step, where it usually has no point. So its barriers, which count from a band's ends, can lie far under its highest climbs, as they did by 21 to 69% in three alloys that are rich in Zr. Our DFT code's energies are on a shifted 2×2×1 k-mesh, at a cutoff of 540 eV (510 in HSE06). Its search for lower electronic states was on for each of those points, which were closed shells, without spin.", "numerical_checks": "For 55 cases in AlN, GaN and ZnO, a cell of 1.5 or 2 times the area, with longer columns, changed 54 bindings by 0.012 eV on average (7% of their mean size, and 0.15 eV at most, though some under 0.04 eV rose by half or more), and one by 0.22 eV, or 46% (GaN's N vacancy with a charge of +3, which took another form in the wider cell). But the barrier through the defect, less the clean wall's, fell in 46 of the 47 that have one, on average by about 100% of its mean size, and in nine enough to change its sign. For three defects in PbTiO₃, at 2.25 times the area, those two changes were 27% and 87%. For six at HfO₂'s Pbca wall, at twice the area, they were 7% and 104%, and for a charged vacancy the second changed sign. At another of HfO₂'s (010) walls three bindings fell by 8 to 38%, most for a charged vacancy that had held the wall partway through a step. So barriers, and such bindings, hold only for the cell that is named. Other walls of fluorites, and the niobates, hadn't been compared so. In 16 cases VASP's bindings on the same structures differed by 4% on average. Three times as many shaken copies changed none of 15 defects in AlN, HfO₂ and PbTiO₃ by over 1 meV, but shakes can miss a lower form altogether. Only fluorites can have had such starts, and the method says if they did. ", "series": ["The 180° wall on (010), with the tetragonal pattern kept and the polar layers in register, moving so that each oxygen stays within its own tetrahedron of cations, in Hf₀.₅Zr₀.₅O₂ (ordered, in planes that alternate along c), a bulk crystal strained across its polar axis, by −2% in both directions, with c relaxed, as in a film, with a defect at (0.25, 0.75, 0.25) of the non-polar parent's cell, in a supercell of 264 sites, changing the defect", "The 180° wall on (010), with the tetragonal pattern kept and the polar layers in register, moving so that each oxygen stays within its own tetrahedron of cations, in Hf₀.₅Zr₀.₅O₂ (ordered, in planes that alternate along c), with N in place of O, with a charge of −1, at (0.25, 0.75, 0.25) of the non-polar parent's cell, changing the biaxial strain"], "lab_check": "No measured wall energy, barrier or binding energy was found for HfO₂ or ZrO₂, so these values are unchecked. Of the first twelve 180° walls calculated in Hf₀.₅Zr₀.₅O₂, the main method's lowest is the one that is locally Pbca, which is the one that has been imaged (PMC8814215). That is a weak test, since earlier calculations agree. A preprint's line scans find more La at two of HfO₂'s walls than in the domains (arXiv:2603.15041), and our mark, set beforehand, was that La paired with a vacancy binds by over 0.05 eV at more than half of the walls. It does so at four of the six that were calculated, one of them by only 0.07 eV, and the other two give no binding, since the vacancy hops. That too is weak, as it tests only a sign, and our rule for telling a hop was settled after those runs.", "frame": "The wall lies in the xy plane, with the domain A above it and B below, and a step moves it upwards, so that B grows. From the non-polar parent, A's cations are shifted against its anions towards +x, and B's towards −x, and at a 90° wall both towards +z as well. A row is a line of atoms along x.", "meanings": "The binding energy is how far the lowest of the wall's places lies below the defect deep in the domain that it prefers. It's about zero or negative for a defect that repels the wall. It's counted from the named site, and another may be far lower even in a domain. The highest climb is the largest rise from any place to a later one as the wall passes, where steps beyond those calculated are taken to have the clean barrier.", "binding_energy_eV": {"r²SCAN+rVV10": 0.426, "r²SCAN": 0.43, "PBEsol": 0.436, "LDA": 0.447, "HSE06": 0.467}, "energy_deep_in_B_less_that_deep_in_A_eV": {"r²SCAN+rVV10": -0.068, "r²SCAN": -0.066, "PBEsol": -0.053, "LDA": -0.041, "HSE06": -0.062}, "clean_wall's_barrier_eV": {"r²SCAN+rVV10": 0.115, "r²SCAN": 0.076, "PBEsol": 0.129, "LDA": 0.204, "HSE06": 0.096}, "barrier_of_the_step_through_the_defect_upwards_and_downwards_eV": {"r²SCAN+rVV10": [0.386, 0.009], "r²SCAN": [0.394], "PBEsol": [0.358, 0.004]}, "highest_climb_to_pass_the_defect_upwards_and_downwards_eV": {"r²SCAN+rVV10": [0.577, 0.609], "r²SCAN": [0.534, 0.572], "PBEsol": [0.6, 0.617], "LDA": [0.691, 0.692], "HSE06": [0.59, 0.624]}, "as_the_wall_passes": {"states": ["defect deep in A", "wall 3.7 Å below the defect", "top of band 1", "wall 0.0 Å below the defect", "top of band 2", "wall 3.7 Å above the defect", "top of band 3", "wall 9.9 Å above the defect", "defect deep in B"], "energies_eV": {"r²SCAN+rVV10": [0.0, -0.184, -0.176, -0.494, -0.107, -0.117, 0.083, -0.074, -0.068], "r²SCAN": [0.0, -0.182, -0.169, -0.496, -0.102, -0.117, 0.038, -0.079, -0.066], "PBEsol": [0.0, -0.199, -0.195, -0.488, -0.13, -0.135, 0.112, -0.057, -0.053], "LDA": [0.0, -0.237, -0.25, -0.488, -0.169, -0.154, 0.203, -0.033, -0.041], "HSE06": [0.0, -0.21, -0.225, -0.528, -0.162, -0.157, 0.061, -0.074, -0.062]}}, "in_r²SCAN+rVV10": {"clean_wall_energy_mJ_per_m2": 432, "single_domain": {"lattice_Å": {"a": 5.146, "b": 4.938, "c": 5.132}, "tensile_stress_GPa": {"a": -10.6, "b": -10.0, "c": 0.0}, "change_of_polarisation_as_the_wall_passes_by_Berry_phases_µC_per_cm2": 120.7}, "deep_in_A": {"N in place of O": {"distances_to_the_nearest_counter_ions_Å": [1.99, 2.04, 2.09, 3.21], "Bader_charge": -1.69}, "furthest_move_of_a_host_atom": "O, by 0.16 Å"}, "deep_in_B": {"N in place of O": {"distances_to_the_nearest_counter_ions_Å": [1.97, 2.05, 2.11, 3.32], "Bader_charge": -1.66}, "furthest_move_of_a_host_atom": "O, by 0.13 Å"}, "at_the_lowest_of_the_wall's_places": {"N in place of O": {"distances_to_the_nearest_counter_ions_Å": [2.05, 2.05, 2.2, 2.21], "Bader_charge": -1.74}, "furthest_move_of_a_host_atom": "O, by 0.12 Å"}}, "from_the_last_filled_level_to_the_first_empty_one_on_the_k-mesh_deep_in_A_deep_in_B_and_at_the_lowest_place_eV": {"about": "The charged sheet bends the bands across this cell, which can narrow these by 1 eV or more, and in a squat cell its images can widen them. So they're neither the crystal's gap nor a lone defect's level.", "r²SCAN+rVV10": [3.03, 3.07, 3.66], "HSE06": [3.87, 3.92, 4.57], "with_the_walls_and_no_defect": {"r²SCAN+rVV10": 4.47, "HSE06": 5.59}}, "structure_in_r²SCAN+rVV10": {"about": "The atoms within 3.9 Å of the defect at the lowest of the wall's places, in Å from it.", "atoms": ["N 0.000 0.000 0.000", "Zr 1.256 1.089 1.200", "Hf -1.258 1.105 -1.187", "Zr 1.217 -1.398 -1.194", "Hf -1.211 -1.398 1.204", "O -0.014 -2.569 0.005", "O -2.611 -0.382 0.050", "O 2.629 -0.379 -0.021", "O -0.158 -0.298 2.644", "O -0.016 2.673 0.002", "O 0.159 -0.313 -2.654", "O 0.005 2.209 -2.403", "O -0.012 2.232 2.409", "O -2.558 2.169 0.014", "O 2.564 2.170 -0.006", "O -2.408 -0.005 -2.547", "O 2.440 0.003 2.579", "O 2.729 0.021 -2.587", "O -2.705 0.034 2.621", "O 0.003 -2.908 2.417", "O -0.005 -2.929 -2.408"]}, "run_times": ["r²SCAN+rVV10 relaxation of the unit cell in our DFT code, with starts or steps proposed by the learned potential PET-MAD, and its Berry phases, 2 runs (12 atoms): 55 to 97 s each on 8 vCPUs (AMD EPYC).", "r²SCAN+rVV10 relaxations and elastic bands of a clean wall in our DFT code, with starts or steps proposed by the learned potential PET-MAD and a rough term for long-range fields (132 atoms): 8,440 s on 16 vCPUs (Intel Xeon).", "r²SCAN+rVV10 single points in our DFT code, with a search for lower electronic states, 3 runs (132 to 264 atoms): 1,267 to 7,310 s each on 16 vCPUs (AMD EPYC, Intel Xeon).", "r²SCAN+rVV10 relaxations and elastic bands of the clean wall in the defect's cell, in our DFT code, with starts or steps proposed by the learned potential PET-MAD (264 atoms): 3,837 s on 32 vCPUs (AMD EPYC).", "r²SCAN+rVV10 relaxations of the defect with the wall at one place, in our DFT code, with starts or steps proposed by the learned potential PET-MAD, 6 runs (264 atoms): 652 to 1,156 s each on 16 vCPUs (AMD EPYC, Intel Xeon).", "r²SCAN+rVV10 relaxations in our DFT code, where the defect's forms at the wall's places differed, from each other's (264 atoms): 5,448 s on 16 vCPUs (Intel Xeon).", "a search by the learned potential PET-MAD for forms of the defect with one anion moved far, and r²SCAN+rVV10 relaxations in our DFT code of any low ones, 6 runs: 33 to 336 s each on 16 vCPUs (AMD EPYC, Intel Xeon).", "r²SCAN+rVV10 elastic bands of one step of the wall, in our DFT code, with starts or steps proposed by the learned potential PET-MAD, 3 runs (264 atoms): 5,500 to 11,741 s each on 16 vCPUs (AMD EPYC, Intel Xeon).", "r²SCAN relaxation of the unit cell in our DFT code, with starts or steps proposed by the learned potential PET-MAD, and its Berry phases, 2 runs (12 atoms): 61 to 68 s each on 8 vCPUs (AMD EPYC).", "r²SCAN single points in our DFT code, with a search for lower electronic states, 2 runs (264 atoms): 1,725 to 3,408 s each on 16 vCPUs (AMD EPYC).", "PBEsol relaxation of the unit cell in our DFT code, with starts or steps proposed by the learned potential PET-MAD, and its Berry phases, 2 runs (12 atoms): 62 to 100 s each on 8 vCPUs (AMD EPYC).", "PBEsol single points in our DFT code, with a search for lower electronic states, 2 runs (264 atoms): 1,030 to 1,092 s each on 16 vCPUs (AMD EPYC, Intel Xeon).", "LDA relaxation of the unit cell in our DFT code, with starts or steps proposed by the learned potential PET-MAD, and its Berry phases, 2 runs (12 atoms): 55 to 111 s each on 8 vCPUs (AMD EPYC).", "LDA single points in our DFT code, with a search for lower electronic states, 2 runs (264 atoms): 473 to 1,064 s each on 16 vCPUs (AMD EPYC, Intel Xeon).", "HSE06 relaxation of the unit cell in our DFT code, with starts or steps proposed by the learned potential PET-MAD, 2 runs (12 atoms): 60 to 75 s each on 8 vCPUs (AMD EPYC).", "HSE06 single points in our DFT code, with a search for lower electronic states, 2 runs (264 atoms): 218 to 374 s each on one H100."]}